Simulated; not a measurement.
{"formula": "C4H7O3N", "space_group": "Pc", "property": "effective masses", "method": {"name": "r²SCAN+rVV10 without spin–orbit coupling or phonons, as the bare bands' conductivity masses, averaged over each edge's carriers at 300 K", "program": "The DFT code and BoltzTraP2 26.3.1"}, "notes": ["A carrier's mass is the harmonic mean over directions.", "The distance to the next band is the least at one k-point, among the states within 0.1 eV of the edge.", "Values are capped at 50 mₑ. A heavier mass is only rough, and the interpolation's noise can make it far too light.", "Coordinates of k are in the reciprocal axes of the conventional cell.", "The remaining notes are on the crystal's structure and ground state.", "In a crystal of molecules, the gap in r²SCAN+rVV10 was typically 35 to 45% narrower than by G₀W₀ in our tests."], "caution": "Some of these results are doubtful; see the notes after them.", "structure": {"cell": {"a": 5.614, "b": 5.093, "c": 9.386, "beta": 91.35}, "sites": [["C", "2a", 0, 0.0358, 0], ["C", "2a", 0.1787, 0.1785, 0.4769], ["C", "2a", 0.3482, 0.2265, 0.6021], ["C", "2a", 0.5084, 0.4552, 0.5728], ["H", "2a", 0.0796, 0.3585, 0.4518], ["H", "2a", 0.2524, 0.2734, 0.6993], ["H", "2a", 0.2772, 0.1329, 0.3809], ["H", "2a", 0.457, 0.0536, 0.6264], ["H", "2a", 0.7349, 0.236, 0.8978], ["H", "2a", 0.7976, 0.3715, 0.1373], ["H", "2a", 0.9115, 0.0387, 0.7881], ["O", "2a", 0.4654, 0.3831, 0.9793], ["O", "2a", 0.6987, 0.4653, 0.6581], ["O", "2a", 0.9674, 0.132, 0.1212], ["N", "2a", 0.876, 0.1131, 0.886]], "relaxed_in": "r²SCAN+rVV10", "starting_structure": "a measured one from the Crystallography Open Database"}, "values": {"electron_mass_mₑ": 3.0, "electron_masses_by_direction_mₑ": {"along b": 1.6, "at 11° from [101]": 4.3, "at 17° from [10−1]": 6.9}, "electron_density_of_states_mass_mₑ": 3.4, "effective_density_of_conduction_states_at_300_K_per_cm3": 1.5e+20, "conduction_bottom_at": "zone-boundary point k = (0, 0.5, 0)", "distance_to_the_next_conduction_band_eV": 0.0, "hole_mass_mₑ": 14, "hole_masses_by_direction_mₑ": {"along b": 8.1, "along a": 13, "normal to the ab plane": "over 50"}, "hole_density_of_states_mass_mₑ": 17, "effective_density_of_valence_states_at_300_K_per_cm3": 1.8e+21, "valence_top_at": "near k = (0.04, 0, 0.28)", "distance_to_the_next_valence_band_eV": 0.0}, "ground_state": {"method": "r²SCAN+rVV10", "program": "dft", "energy_above_hull_meV_per_atom": 105, "magnetic_order": "none"}, "notes_on_the_results": {"notes": ["Holes, whose edge lies at a point near k = (0.04, 0, 0.28): 8.13 mₑ along b, 12.9 along a and 58 normal to the ab plane, with a harmonic mean of 13.8. Their density-of-states mass, with all bands and valleys, is 17.4 mₑ. At the edge's own wavevector, the next band lies 0.02 eV lower. Among the states within 0.1 eV of the edge, that vertical distance falls to zero."], "on_the_method": {"known_error": "We have no test on crystals of molecules or on bands as narrow as its holes', whose masses depend strongly on the functional, and whose real carriers often hop as small polarons."}}, "run_times": {"this_property": ["r²SCAN+rVV10 single point with band energies, 5 runs (30 atoms, 36 k-points): from 11 s (bands at 65 k-points) to 23 s (bands at 320 k-points) on 16 vCPUs (AMD EPYC), summing to 82 s.", "r²SCAN+rVV10 single point with band energies (30 atoms, 36 k-points, bands at 1 k-point): 13 s on 4 vCPUs (AMD EPYC).", "BoltzTraP2, band interpolation and Boltzmann transport (30 atoms, 7 bands, 396 irreducible k-points): 4 s on 4 vCPUs (AMD EPYC).", "Together these used 23 vCPU-minutes."]}}